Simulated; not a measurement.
{"formula": "HfVF6", "space_group": "C2/m", "property": "Bader charges", "method": {"name": "r²SCAN+U (U = 1 eV on V), with Bader's analysis of the density", "program": "our DFT code", "known_error": "In our tests on over 100 crystals, our DFT code's and VASP's mean charges of an element differed by 0.01 e in the median, and by about 0.3 e at most, in perchlorates, where our DFT code's match a calculation with all the electrons."}, "notes": ["A Bader charge is not an oxidation state: in a salt it's usually smaller, and in an alloy it also counts how the atoms share the space.", "Our own script averages the atoms' charges, and gives any maximum of the density on a bond between two like atoms of a non-metal or metalloid to those atoms.", "The values leave out spin–orbit coupling.", "The remaining notes are on the crystal's structure and ground state.", "In our tests on five chlorides and bromides, the gap in r²SCAN with a U was up to 1.5 eV too narrow. We have tested no fluoride, whose gap may be several eV too narrow.", "r²SCAN+U can choose the wrong magnetic order, or give one to a crystal that really has none."], "structure": {"cell": {"a": 9.853, "b": 5.761, "c": 5.687, "beta": 125.25}, "sites": [["Hf", "2a", 0, 0, 0], ["V", "2d", 0, 0.5, 0.5], ["F", "4i", 0.2454, 0, 0.1891], ["F", "8j", 0.0281, 0.2454, 0.2737]], "relaxed_in": "r²SCAN+U (U = 1 eV on V)", "starting_structure": "a calculated one from the Alexandria database"}, "values": {"mean_charges_e": {"Hf": 2.93, "V": 1.68, "F": -0.77}, "mean_basin_volumes_Å3": {"Hf": 9.8, "V": 10.5, "F": 16.5}}, "ground_state": {"method": "r²SCAN+U", "program": "our DFT code", "energy_above_hull_meV_per_atom": 0, "magnetic_order": "antiferromagnetic"}, "notes_on_the_results": {"notes": ["The basins leave out 10% of the cell, where the density is under 0.001 electrons per bohr³."]}, "run_times": {"this_property": ["Our DFT code, r²SCAN+U single point with Bader charges (16 atoms, 192 k-points, spin-polarised): 64 s on 16 vCPUs (AMD EPYC)."]}}